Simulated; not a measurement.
{"formula": "Ti3ZnC2", "space_group": "P6_3/mmc", "property": "Bader charges", "method": {"name": "r²SCAN, with Bader's analysis of the density", "program": "our DFT code", "known_error": "In our tests on over 100 crystals, our DFT code's and VASP's mean charges of an element differed by 0.01 e in the median, and by about 0.3 e at most, in perchlorates, where our DFT code's match a calculation with all the electrons."}, "notes": ["Sites are numbered by element in the order of the structure's list, and are given only where an element's atoms differ by 0.05 e or more.", "A Bader charge is not an oxidation state: in a salt it's usually smaller, and in an alloy it also counts how the atoms share the space.", "Our own script averages the atoms' charges, and gives any maximum of the density on a bond between two like atoms of a non-metal or metalloid to those atoms.", "Electrons between the atoms, as in an electride, count as an atom's unless the density has a maximum there."], "structure": {"cell": {"a": 3.064, "c": 18.532}, "sites": [["Ti", "2a", 0, 0, 0], ["Ti", "4f", "1/3", "2/3", 0.1282], ["Zn", "2b", 0, 0, 0.25], ["C", "4f", "1/3", "2/3", 0.5701]], "relaxed_in": "r²SCAN", "starting_structure": "a calculated one, made by putting other elements into a structure from the Materials Project or the Crystallography Open Database and relaxing it with the learned potential PET-OMat"}, "values": {"mean_charges_e": {"Ti": 1.6, "Zn": -0.87, "C": -1.96}, "charges_of_unlike_sites_e": {"Ti1": 1.74, "Ti2": 1.52}, "mean_basin_volumes_Å3": {"Ti": 9.3, "Zn": 21.8, "C": 12.8}}, "ground_state": {"method": "r²SCAN", "program": "our DFT code", "energy_above_hull_meV_per_atom": 31, "magnetic_order": "none"}, "repeats": [{"of": "Bader's analysis", "report": ["The program critic2 divided VASP's r²SCAN density of our DFT code's structure among the atoms by Bader's method.", "Bader charges, in e, as each element's mean: Ti +1.58, Zn −0.86 and C −1.94.", "Where an element's atoms differ, their charges by site are: Ti1 +1.73 and Ti2 +1.50."]}], "run_times": {"this_property": ["Our DFT code, r²SCAN single point with Bader charges (12 atoms, 768 k-points): 23 s on 4 vCPUs (AMD EPYC)."]}}